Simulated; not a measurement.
{"pair": "Cr–Pt", "atomic_numbers": [24, 78], "series": ["Short-range repulsion between Cr and another atom", "Short-range repulsion between Pt and another atom"], "about": "The energy of two neutral atoms as they're pushed together, over that of the separate atoms in the same method. It sets how an ion scatters and slows in plasma etching, sputtering and implantation. Each value is that of the lowest electronic state found with the nuclei at rest. A real collision can be too fast to stay in that state, and can eject electrons, and in a solid the neighbours change the last few eV.", "method": "All-electron calculations in PySCF, spin-unrestricted, with scalar relativity (spin-free X2C), Gaussian nuclei, density fitting and no spin–orbit coupling. The basis is Dyall's uncontracted all-electron triple-zeta one, to which we added even-tempered diffuse functions, and d and f functions in its gaps. It has no counterpoise correction. Of the functionals, r²SCAN is the main one, and only ωB97M-V has a term for dispersion.", "search": "At each distance r²SCAN searched the spins and the numbers of filled σ, π, δ and φ orbitals, in the like double-zeta basis, with real orbitals and the symmetry C2v. It moved one electron at a time, tried the neighbouring distances' configurations and orbitals, and tried opposite spins on the two atoms. The other methods ranked up to twelve of its configurations within 2 eV of its lowest, in that basis. Its own lowest few and each of theirs were then run in the triple-zeta basis, where each method gives its lowest. They all start from r²SCAN's orbitals, so they can miss a state that it puts higher or lacks, as where Hartree–Fock would part the two spins further, or slide into another of the same symmetry. No solution's stability was tested, so one may be a saddle point, and too high. For each free atom, up to eight within 2 eV were run in every method. A d-block atom was also run from every high-spin filling of its s and d orbitals, and of their hybrids. Under about 100 eV, Hartree–Fock then made a like search of its own for the pair, and gives the lower of its two results. MP2 and CCSD(T) weren't run on that search's states.", "correlated_methods": "CCSD(T) is unrestricted MP2 in the triple-zeta basis, plus the difference between CCSD(T) and MP2 in the double-zeta one, without its highest empty orbitals. For the pair it's the lowest over the configurations that are lowest in r²SCAN, ωB97M-V or MP2. A run with an amplitude over 0.6 has broken down, and isn't counted, for the pair or for an atom. CCSD(T) also needs the same Hartree–Fock determinant in both bases. So under 100 eV it isn't given where a jump in the difference between their MP2 correlation energies suggests otherwise, as at about 0.2% of points. MP2 and CCSD(T) correlate the outer 46 of the 102 electrons, and are given only at distances where a gap still lies between those and the rest. In MP2 tests of four heavy pairs that freeze shallow shells, that raised the repulsion by up to 4% at 20 to 110 eV, and by up to 16% at a few eV.", "formulas": "ZBL, Kr–C and Molière aren't calculations of this pair. They're the general screened Coulomb formulas that simulators of sputtering and implantation use, with the last two on Firsov's screening length, as in SDTrimSP's manual (Mutzke et al., report IPP 2019-02).", "numerical_checks": "A sample of 89 pairs was searched again, about twice as widely. Atoms with open d shells are the hardest to search, and there is one such atom in 39 of those pairs, and two in 14. Of the sample's 1845 distances, the second search was over 0.05 eV lower at 5 (at worst by 0.08 eV, for Mg–La at 2.2 Å, or 4% of its energy of 2.11 eV), and the first at 4 (at worst by 0.12 eV, for Br–Zr at 2 Å, or 7.1% of its energy of -1.67 eV). At 24 test geometries of 12 pairs, a much finer grid, exact integrals on the same density, and dropping fewer nearly dependent functions each moved r²SCAN's repulsion by at most 0.004 eV, and at most 0.7%.", "lab_check": "This sort of pair hasn't been checked against measurements, which we have only for pairs of noble gases. Pairs of noble gases missed our check against 26 curves of 14 pairs, which were fitted to the scattering of fast beams between 1954 and 1974, and mostly come from one review (Leonas, Sov. Phys. Usp. 15, 266 (1973)). At the middles of those curves, from 0.4 to 78 eV, r²SCAN's closest approach is off by a mean 5.4% (the mark was 5%, the signed mean is +3.7% and the worst 13%), CCSD(T)'s by 5.4% and the ZBL formula's by 9.7%. In its changes between pairs, of a mean 0.61 Å, r²SCAN is off by 21% (the mark was a third), with the right sign in 219 of the 222 over 0.1 Å.", "doubts": ["All the methods lack spin–orbit coupling, which is strong in Pt. In rough tests of six pairs with W, Pt, Pb or Bi (smeared r²SCAN without spin, in the double-zeta basis), it raised the repulsion by 8 to 48% at 2 to 5 eV, and moved it by up to 5% near 35 eV, and by at most 0.6% over 200 eV. So the last few eV are probably too low, and the free atom's spin needn't be the real one's.", "Some of these results are doubtful; see the notes after them."], "free_atoms_in_r²SCAN": {"Cr": {"spin": 6, "highest_filled_level_eV": -3.82}, "Pt": {"spin": 2, "highest_filled_level_eV": -5.54}}, "energies_eV": [{"distance_Å": 0.3, "r²SCAN": 10340.7, "LDA": 10319.0, "PBE0": 10335.5, "ωB97M-V": 10339.7, "Hartree–Fock": 10348.1, "ZBL": 11188.2, "Kr–C": 10317.3, "Molière": 11055.5}, {"distance_Å": 0.35, "r²SCAN": 6881.7, "LDA": 6863.2, "PBE0": 6877.8, "ωB97M-V": 6881.2, "Hartree–Fock": 6890.0, "MP2": 6882.1, "CCSD(T)": 6883.8, "ZBL": 7478.1, "Kr–C": 6862.2, "Molière": 7704.6}, {"distance_Å": 0.4, "r²SCAN": 4679.7, "LDA": 4665.0, "PBE0": 4677.0, "ωB97M-V": 4679.4, "Hartree–Fock": 4686.5, "MP2": 4676.4, "CCSD(T)": 4678.8, "ZBL": 5174.3, "Kr–C": 4714.8, "Molière": 5534.4}, {"distance_Å": 0.45, "r²SCAN": 3278.1, "LDA": 3266.1, "PBE0": 3276.2, "ωB97M-V": 3278.3, "Hartree–Fock": 3283.9, "MP2": 3274.7, "CCSD(T)": 3277.0, "ZBL": 3680.7, "Kr–C": 3325.5, "Molière": 4061.7}, {"distance_Å": 0.5, "r²SCAN": 2362.7, "LDA": 2352.4, "PBE0": 2361.3, "ωB97M-V": 2363.2, "Hartree–Fock": 2368.5, "MP2": 2359.5, "CCSD(T)": 2361.9, "ZBL": 2677.7, "Kr–C": 2397.2, "Molière": 3028.4}, {"distance_Å": 0.6, "r²SCAN": 1292.7, "LDA": 1284.9, "PBE0": 1292.1, "ωB97M-V": 1293.8, "Hartree–Fock": 1298.9, "MP2": 1289.8, "CCSD(T)": 1292.4, "ZBL": 1493.4, "Kr–C": 1312.2, "Molière": 1740.7}, {"distance_Å": 0.7, "r²SCAN": 717.1, "LDA": 711.1, "PBE0": 716.6, "ωB97M-V": 717.7, "Hartree–Fock": 721.7, "MP2": 714.0, "CCSD(T)": 716.0, "ZBL": 877.9, "Kr–C": 757.4, "Molière": 1032.1}, {"distance_Å": 0.8, "r²SCAN": 408.2, "LDA": 403.7, "PBE0": 408.0, "ωB97M-V": 408.8, "Hartree–Fock": 412.5, "MP2": 405.4, "CCSD(T)": 407.4, "ZBL": 536.6, "Kr–C": 454.3, "Molière": 625.2}, {"distance_Å": 0.9, "r²SCAN": 240.1, "LDA": 236.3, "PBE0": 240.1, "ωB97M-V": 240.7, "Hartree–Fock": 244.6, "MP2": 237.5, "CCSD(T)": 239.6, "ZBL": 338.2, "Kr–C": 280.4, "Molière": 384.9}, {"distance_Å": 1.0, "r²SCAN": 144.2, "LDA": 140.9, "PBE0": 144.4, "ωB97M-V": 144.8, "Hartree–Fock": 149.3, "MP2": 141.7, "CCSD(T)": 144.0, "ZBL": 218.7, "Kr–C": 176.7, "Molière": 239.9}, {"distance_Å": 1.1, "r²SCAN": 87.38, "LDA": 84.26, "PBE0": 87.69, "ωB97M-V": 88.04, "Hartree–Fock": 92.89, "MP2": 84.87, "CCSD(T)": 87.22, "ZBL": 144.6, "Kr–C": 113.1, "Molière": 151.1}, {"distance_Å": 1.2, "r²SCAN": 53.0, "LDA": 50.09, "PBE0": 53.47, "ωB97M-V": 53.75, "Hartree–Fock": 58.88, "MP2": 50.27, "CCSD(T)": 52.81, "ZBL": 97.53, "Kr–C": 73.25, "Molière": 95.94}, {"distance_Å": 1.3, "r²SCAN": 31.77, "LDA": 28.87, "PBE0": 32.27, "ωB97M-V": 32.43, "Hartree–Fock": 38.11, "MP2": 29.04, "CCSD(T)": 31.57, "ZBL": 66.97, "Kr–C": 47.9, "Molière": 61.35}, {"distance_Å": 1.4, "r²SCAN": 18.64, "LDA": 15.9, "PBE0": 19.26, "ωB97M-V": 19.4, "Hartree–Fock": 25.16, "MP2": 15.97, "CCSD(T)": 18.44, "ZBL": 46.75, "Kr–C": 31.56, "Molière": 39.46}, {"distance_Å": 1.5, "r²SCAN": 10.14, "LDA": 7.877, "PBE0": 11.01, "ωB97M-V": 11.35, "Hartree–Fock": 16.58, "MP2": 8.164, "CCSD(T)": 10.3, "ZBL": 33.12, "Kr–C": 20.92, "Molière": 25.51}, {"distance_Å": 1.6, "r²SCAN": 4.82, "LDA": 2.732, "PBE0": 5.737, "ωB97M-V": 6.089, "Hartree–Fock": 11.02, "MP2": 4.24, "CCSD(T)": 5.062, "ZBL": 23.79, "Kr–C": 13.94, "Molière": 16.57}, {"distance_Å": 1.8, "r²SCAN": -0.489, "LDA": -2.28, "PBE0": 0.388, "ωB97M-V": 0.671, "Hartree–Fock": 4.669, "MP2": -0.406, "CCSD(T)": -0.328, "ZBL": 12.72, "Kr–C": 6.266, "Molière": 7.066}, {"distance_Å": 2.0, "r²SCAN": -2.329, "LDA": -3.861, "PBE0": -1.697, "ωB97M-V": -1.487, "Hartree–Fock": 1.738, "MP2": -2.009, "CCSD(T)": -2.306, "ZBL": 7.073, "Kr–C": 2.854, "Molière": 3.051}], "closest_approach": {"about": "The turning point of a head-on collision with that energy in the centre-of-mass frame, by interpolating each method's energies.", "values": [{"energy_eV": 1, "distance_Å": {"r²SCAN": 1.72, "LDA": 1.649, "PBE0": 1.765, "ωB97M-V": 1.781, "MP2": 1.716, "CCSD(T)": 1.729, "ZBL": 2.739, "Kr–C": 2.271, "Molière": 2.269}, "formulas'_errors_in_%_of_r²SCAN's_distance": {"ZBL": 59.3, "Kr–C": 32.1, "Molière": 32.0}, "of_the_methods_but_Hartree–Fock": {"spread_in_%_of_r²SCAN's_distance": 7.7, "against_ZBL": "all stop the atoms closer together"}}, {"energy_eV": 3, "distance_Å": {"r²SCAN": 1.649, "LDA": 1.593, "PBE0": 1.679, "ωB97M-V": 1.691, "Hartree–Fock": 1.893, "MP2": 1.639, "CCSD(T)": 1.656, "ZBL": 2.312, "Kr–C": 1.987, "Molière": 2.004}, "formulas'_errors_in_%_of_r²SCAN's_distance": {"ZBL": 40.2, "Kr–C": 20.5, "Molière": 21.5}, "of_the_methods_but_Hartree–Fock": {"spread_in_%_of_r²SCAN's_distance": 5.9, "against_ZBL": "all stop the atoms closer together"}}, {"energy_eV": 10, "distance_Å": {"r²SCAN": 1.502, "LDA": 1.469, "PBE0": 1.516, "ωB97M-V": 1.522, "Hartree–Fock": 1.623, "MP2": 1.47, "CCSD(T)": 1.505, "ZBL": 1.881, "Kr–C": 1.683, "Molière": 1.718}, "formulas'_errors_in_%_of_r²SCAN's_distance": {"ZBL": 25.2, "Kr–C": 12.0, "Molière": 14.4}, "of_the_methods_but_Hartree–Fock": {"spread_in_%_of_r²SCAN's_distance": 3.5, "against_ZBL": "all stop the atoms closer together"}}, {"energy_eV": 30, "distance_Å": {"r²SCAN": 1.311, "LDA": 1.293, "PBE0": 1.314, "ωB97M-V": 1.315, "Hartree–Fock": 1.357, "MP2": 1.294, "CCSD(T)": 1.31, "ZBL": 1.53, "Kr–C": 1.412, "Molière": 1.463}, "formulas'_errors_in_%_of_r²SCAN's_distance": {"ZBL": 16.7, "Kr–C": 7.7, "Molière": 11.6}, "of_the_methods_but_Hartree–Fock": {"spread_in_%_of_r²SCAN's_distance": 1.7, "against_ZBL": "all stop the atoms closer together"}}, {"energy_eV": 100, "distance_Å": {"r²SCAN": 1.073, "LDA": 1.067, "PBE0": 1.074, "ωB97M-V": 1.074, "Hartree–Fock": 1.084, "MP2": 1.068, "CCSD(T)": 1.073, "ZBL": 1.194, "Kr–C": 1.128, "Molière": 1.191}, "formulas'_errors_in_%_of_r²SCAN's_distance": {"ZBL": 11.2, "Kr–C": 5.1, "Molière": 11.0}, "of_the_methods_but_Hartree–Fock": {"spread_in_%_of_r²SCAN's_distance": 0.7, "against_ZBL": "all stop the atoms closer together"}}, {"energy_eV": 300, "distance_Å": {"r²SCAN": 0.857, "LDA": 0.855, "PBE0": 0.857, "ωB97M-V": 0.858, "Hartree–Fock": 0.86, "MP2": 0.856, "CCSD(T)": 0.857, "ZBL": 0.927, "Kr–C": 0.886, "Molière": 0.952}, "formulas'_errors_in_%_of_r²SCAN's_distance": {"ZBL": 8.1, "Kr–C": 3.3, "Molière": 11.1}, "of_the_methods_but_Hartree–Fock": {"spread_in_%_of_r²SCAN's_distance": 0.3, "against_ZBL": "all stop the atoms closer together"}}, {"energy_eV": 1000, "distance_Å": {"r²SCAN": 0.643, "LDA": 0.642, "PBE0": 0.643, "ωB97M-V": 0.643, "Hartree–Fock": 0.644, "MP2": 0.643, "CCSD(T)": 0.643, "ZBL": 0.675, "Kr–C": 0.648, "Molière": 0.706}, "formulas'_errors_in_%_of_r²SCAN's_distance": {"ZBL": 4.9, "Kr–C": 0.8, "Molière": 9.8}, "of_the_methods_but_Hartree–Fock": {"spread_in_%_of_r²SCAN's_distance": 0.2, "against_ZBL": "all stop the atoms closer together"}}, {"energy_eV": 3000, "distance_Å": {"r²SCAN": 0.4632, "LDA": 0.4626, "PBE0": 0.4631, "ωB97M-V": 0.4632, "Hartree–Fock": 0.4635, "MP2": 0.463, "CCSD(T)": 0.4631, "ZBL": 0.4818, "Kr–C": 0.4654, "Molière": 0.502}, "formulas'_errors_in_%_of_r²SCAN's_distance": {"ZBL": 4.0, "Kr–C": 0.5, "Molière": 8.3}, "of_the_methods_but_Hartree–Fock": {"spread_in_%_of_r²SCAN's_distance": 0.1, "against_ZBL": "all stop the atoms closer together"}}]}, "momentum_transfer_cross_section": {"about": "The classical scattering integral of 1 − cos θ over the impact area, at that energy in the centre-of-mass frame, by our own quadrature. A calculated curve counts only where it's positive, so the pair's attraction is left out. The nuclear stopping is the energy that the moving atom loses to one at rest, integrated over the impact area, and so is that area times half its loss in a head-on collision. It's for the elements' mean masses, and leaves out electronic stopping.", "values": [{"energy_eV": 100, "area_Å²": {"r²SCAN": 4.13, "LDA": 4.08, "PBE0": 4.14, "ωB97M-V": 4.14, "MP2": 4.07, "CCSD(T)": 4.13, "ZBL": 5.19, "Kr–C": 4.58, "Molière": 5.04}, "formulas'_errors_in_%_of_r²SCAN's_area": {"ZBL": 25.5, "Kr–C": 10.9, "Molière": 21.9}, "nuclear_stopping": {"Cr on Pt": {"energy_in_the_laboratory_eV": 127, "eV_Å²": {"r²SCAN": 174.0, "ZBL": 218.0}}, "Pt on Cr": {"energy_in_the_laboratory_eV": 475, "eV_Å²": {"r²SCAN": 653.0, "ZBL": 819.0}}}}, {"energy_eV": 300, "area_Å²": {"r²SCAN": 2.7, "LDA": 2.69, "PBE0": 2.7, "ωB97M-V": 2.7, "MP2": 2.69, "CCSD(T)": 2.7, "ZBL": 3.2, "Kr–C": 2.91, "Molière": 3.32}, "formulas'_errors_in_%_of_r²SCAN's_area": {"ZBL": 18.3, "Kr–C": 7.6, "Molière": 22.7}, "nuclear_stopping": {"Cr on Pt": {"energy_in_the_laboratory_eV": 380, "eV_Å²": {"r²SCAN": 341.0, "ZBL": 404.0}}, "Pt on Cr": {"energy_in_the_laboratory_eV": 1426, "eV_Å²": {"r²SCAN": 1280.0, "ZBL": 1520.0}}}}, {"energy_eV": 1000, "area_Å²": {"r²SCAN": 1.57, "LDA": 1.56, "PBE0": 1.56, "ωB97M-V": 1.57, "MP2": 1.56, "CCSD(T)": 1.56, "ZBL": 1.76, "Kr–C": 1.62, "Molière": 1.91}, "formulas'_errors_in_%_of_r²SCAN's_area": {"ZBL": 12.1, "Kr–C": 3.4, "Molière": 21.9}, "nuclear_stopping": {"Cr on Pt": {"energy_in_the_laboratory_eV": 1267, "eV_Å²": {"r²SCAN": 659.0, "ZBL": 739.0}}, "Pt on Cr": {"energy_in_the_laboratory_eV": 4752, "eV_Å²": {"r²SCAN": 2470.0, "ZBL": 2770.0}}}}, {"energy_eV": 3000, "area_Å²": {"r²SCAN": 0.861, "LDA": 0.858, "PBE0": 0.86, "ωB97M-V": 0.861, "MP2": 0.86, "CCSD(T)": 0.86, "ZBL": 0.932, "Kr–C": 0.867, "Molière": 1.02}, "formulas'_errors_in_%_of_r²SCAN's_area": {"ZBL": 8.3, "Kr–C": 0.7, "Molière": 19.0}, "nuclear_stopping": {"Cr on Pt": {"energy_in_the_laboratory_eV": 3800, "eV_Å²": {"r²SCAN": 1090.0, "ZBL": 1180.0}}, "Pt on Cr": {"energy_in_the_laboratory_eV": 14256, "eV_Å²": {"r²SCAN": 4080.0, "ZBL": 4420.0}}}}]}, "electronic_states": {"about": "In r²SCAN. The screening is the energy as a share of the bare nuclei's repulsion. The spin is the excess of electrons with one spin over those with the other, or 2S. Where S² is well over S(S + 1), the determinant mixes several spin states, and its spin needn't be the true ground state's. Other methods' spins are given where their lowest configuration's differs. A dipole is positive if the second atom's end is. The next configuration's energy is over the lowest's, and is given only where one that was run lies within 1 eV. It has to differ in its numbers of σ, π, δ or φ electrons, or of doubly filled orbitals.", "values": [{"distance_Å": 0.3, "screening": 0.115, "electrons": "36 σ, 42 π, 20 δ, 4 φ", "spin": 2, "S²": 2.01, "highest_filled_level_eV": -5.88, "dipole_D": 1.07, "next_configuration_eV": 0.18, "starts_tried": 15}, {"distance_Å": 0.35, "screening": 0.0894, "electrons": "36 σ, 42 π, 20 δ, 4 φ", "spin": 2, "S²": 2.01, "highest_filled_level_eV": -5.91, "dipole_D": 0.87, "next_configuration_eV": 0.71, "starts_tried": 11}, {"distance_Å": 0.4, "screening": 0.0694, "electrons": "36 σ, 42 π, 20 δ, 4 φ", "spin": 2, "S²": 2.01, "highest_filled_level_eV": -3.85, "dipole_D": -1.94, "next_configuration_eV": 0.96, "starts_tried": 22}, {"distance_Å": 0.45, "screening": 0.0547, "electrons": "36 σ, 42 π, 20 δ, 4 φ", "spin": 2, "S²": 2.02, "highest_filled_level_eV": -3.64, "dipole_D": -1.53, "next_configuration_eV": 0.23, "starts_tried": 18}, {"distance_Å": 0.5, "screening": 0.0438, "electrons": "36 σ, 42 π, 20 δ, 4 φ", "spin": 2, "S²": 2.02, "highest_filled_level_eV": -3.62, "dipole_D": -1.14, "next_configuration_eV": 0.3, "starts_tried": 18}, {"distance_Å": 0.6, "screening": 0.0288, "electrons": "37 σ, 42 π, 19 δ, 4 φ", "spin": 4, "S²": 6.01, "highest_filled_level_eV": -4.25, "dipole_D": -2.17, "next_configuration_eV": 0.81, "starts_tried": 21}, {"distance_Å": 0.7, "screening": 0.0186, "electrons": "38 σ, 42 π, 18 δ, 4 φ", "spin": 4, "S²": 6.03, "highest_filled_level_eV": -4.39, "dipole_D": -2.59, "starts_tried": 27}, {"distance_Å": 0.8, "screening": 0.0121, "electrons": "38 σ, 42 π, 18 δ, 4 φ", "spin": 4, "S²": 6.03, "highest_filled_level_eV": -4.23, "dipole_D": -2.34, "next_configuration_eV": 0.95, "starts_tried": 25}, {"distance_Å": 0.9, "screening": 0.00802, "electrons": "38 σ, 42 π, 18 δ, 4 φ", "spin": 4, "S²": 6.03, "highest_filled_level_eV": -4.24, "dipole_D": -2.35, "next_configuration_eV": 0.91, "starts_tried": 23}, {"distance_Å": 1.0, "screening": 0.00535, "electrons": "38 σ, 42 π, 18 δ, 4 φ", "spin": 4, "S²": 6.04, "highest_filled_level_eV": -4.23, "dipole_D": -2.39, "next_configuration_eV": 0.79, "starts_tried": 23}, {"distance_Å": 1.1, "screening": 0.00357, "electrons": "38 σ, 42 π, 18 δ, 4 φ", "spin": 4, "S²": 6.04, "highest_filled_level_eV": -4.15, "dipole_D": -2.28, "next_configuration_eV": 0.37, "starts_tried": 26}, {"distance_Å": 1.2, "screening": 0.00236, "electrons": "39 σ, 41 π, 18 δ, 4 φ", "spin": 4, "S²": 6.01, "highest_filled_level_eV": -4.19, "dipole_D": 0.58, "spin_in_other_methods": {"LDA": 2}, "next_configuration_eV": 0.09, "starts_tried": 33}, {"distance_Å": 1.3, "screening": 0.00153, "electrons": "39 σ, 40 π, 19 δ, 4 φ", "spin": 2, "S²": 2.0, "highest_filled_level_eV": -2.86, "dipole_D": 0.62, "spin_in_other_methods": {"Hartree–Fock": 4}, "next_configuration_eV": 0.09, "starts_tried": 43}, {"distance_Å": 1.4, "screening": 0.000968, "electrons": "39 σ, 40 π, 19 δ, 4 φ", "spin": 2, "S²": 2.01, "highest_filled_level_eV": -2.98, "dipole_D": 0.43, "spin_in_other_methods": {"Hartree–Fock": 4}, "next_configuration_eV": 0.0, "starts_tried": 43}, {"distance_Å": 1.5, "screening": 0.000564, "electrons": "39 σ, 41 π, 18 δ, 4 φ", "spin": 4, "S²": 6.03, "highest_filled_level_eV": -3.6, "dipole_D": -0.05, "spin_in_other_methods": {"MP2": 2}, "next_configuration_eV": 0.52, "starts_tried": 32}, {"distance_Å": 1.6, "screening": 0.000286, "electrons": "39 σ, 41 π, 18 δ, 4 φ", "spin": 4, "S²": 6.04, "highest_filled_level_eV": -3.93, "dipole_D": -0.55, "next_configuration_eV": 0.65, "starts_tried": 33}, {"distance_Å": 1.8, "screening": -3.27e-05, "electrons": "39 σ, 41 π, 18 δ, 4 φ", "spin": 4, "S²": 6.07, "highest_filled_level_eV": -4.25, "dipole_D": -1.68, "next_configuration_eV": 0.25, "starts_tried": 38}, {"distance_Å": 2.0, "screening": -0.000173, "electrons": "39 σ, 41 π, 18 δ, 4 φ", "spin": 4, "S²": 6.16, "highest_filled_level_eV": -4.4, "dipole_D": -2.8, "next_configuration_eV": 0.05, "starts_tried": 33}]}, "convergence_with_the_basis": [{"distance_Å": 0.45, "r²SCAN_eV": {"double_zeta": 3320.5, "triple_zeta": 3278.1, "quadruple_zeta": 3274.5}, "triple_over_quadruple_in_%": 0.1}, {"distance_Å": 0.9, "r²SCAN_eV": {"double_zeta": 245.8, "triple_zeta": 240.1, "quadruple_zeta": 238.7}, "triple_over_quadruple_in_%": 0.6}, {"distance_Å": 1.3, "r²SCAN_eV": {"double_zeta": 32.54, "triple_zeta": 31.77, "quadruple_zeta": 31.63}, "triple_over_quadruple_in_%": 0.4}, {"distance_Å": 1.6, "r²SCAN_eV": {"double_zeta": 4.881, "triple_zeta": 4.82, "quadruple_zeta": 4.795}, "triple_over_quadruple_in_%": 0.5}], "against_VASP": {"about": "How close VASP's PAW files can come. These are other runs than those above: r²SCAN without spin and with Fermi smearing of 0.3 eV, for the pair and its atoms, so that both codes treat spin and occupations alike. The values are free energies. VASP had its PBE-made files, a cubic box of 11 Å and the stated cutoff. Its error is against PySCF with all electrons, and includes those of its frozen cores, its overlapping spheres, its cutoff and its box, and that of PySCF's basis. The box's reached 3.5% in tests with Cs, at 3 eV. VASP's error is given as a percentage only where the all-electron repulsion is over 3 eV. A null is a run that didn't converge or finish, as VASP's may not where its spheres overlap far.", "values": [{"distance_Å": 1.0, "all_electrons_eV": 140.3, "VASP_eV": {"Cr and Pt at 400 eV": 38.95, "Cr_pv and Pt_pv at 400 eV": 143.5, "Cr_sv_GW and Pt_sv_GW at 900 eV": 178.4}, "error_in_%": {"Cr and Pt at 400 eV": -72.2, "Cr_pv and Pt_pv at 400 eV": 2.3, "Cr_sv_GW and Pt_sv_GW at 900 eV": 27.1}}, {"distance_Å": 1.1, "all_electrons_eV": 83.25, "VASP_eV": {"Cr and Pt at 400 eV": 21.77, "Cr_pv and Pt_pv at 400 eV": 85.35, "Cr_sv_GW and Pt_sv_GW at 900 eV": 103.9}, "error_in_%": {"Cr and Pt at 400 eV": -73.9, "Cr_pv and Pt_pv at 400 eV": 2.5, "Cr_sv_GW and Pt_sv_GW at 900 eV": 24.8}}, {"distance_Å": 1.2, "all_electrons_eV": 48.53, "VASP_eV": {"Cr and Pt at 400 eV": 12.2, "Cr_pv and Pt_pv at 400 eV": 50.52, "Cr_sv_GW and Pt_sv_GW at 900 eV": 58.65}, "error_in_%": {"Cr and Pt at 400 eV": -74.9, "Cr_pv and Pt_pv at 400 eV": 4.1, "Cr_sv_GW and Pt_sv_GW at 900 eV": 20.9}}, {"distance_Å": 1.3, "all_electrons_eV": 27.3, "VASP_eV": {"Cr and Pt at 400 eV": 6.916, "Cr_pv and Pt_pv at 400 eV": 29.35, "Cr_sv_GW and Pt_sv_GW at 900 eV": 31.67}, "error_in_%": {"Cr and Pt at 400 eV": -74.7, "Cr_pv and Pt_pv at 400 eV": 7.5, "Cr_sv_GW and Pt_sv_GW at 900 eV": 16.0}}, {"distance_Å": 1.4, "all_electrons_eV": 14.32, "VASP_eV": {"Cr and Pt at 400 eV": 3.71, "Cr_pv and Pt_pv at 400 eV": 16.17, "Cr_sv_GW and Pt_sv_GW at 900 eV": 15.98}, "error_in_%": {"Cr and Pt at 400 eV": -74.1, "Cr_pv and Pt_pv at 400 eV": 12.9, "Cr_sv_GW and Pt_sv_GW at 900 eV": 11.6}}, {"distance_Å": 1.5, "all_electrons_eV": 6.382, "VASP_eV": {"Cr and Pt at 400 eV": 1.33, "Cr_pv and Pt_pv at 400 eV": 7.8, "Cr_sv_GW and Pt_sv_GW at 900 eV": 6.985}, "error_in_%": {"Cr and Pt at 400 eV": -79.2, "Cr_pv and Pt_pv at 400 eV": 22.2, "Cr_sv_GW and Pt_sv_GW at 900 eV": 9.4}}, {"distance_Å": 1.6, "all_electrons_eV": 1.501, "VASP_eV": {"Cr and Pt at 400 eV": -0.719, "Cr_pv and Pt_pv at 400 eV": 2.454, "Cr_sv_GW and Pt_sv_GW at 900 eV": 1.751}}, {"distance_Å": 1.8, "all_electrons_eV": -3.276, "VASP_eV": {"Cr and Pt at 400 eV": -3.662, "Cr_pv and Pt_pv at 400 eV": -2.971, "Cr_sv_GW and Pt_sv_GW at 900 eV": -3.196}}, {"distance_Å": 2.0, "all_electrons_eV": -4.747, "VASP_eV": {"Cr and Pt at 400 eV": -4.827, "Cr_pv and Pt_pv at 400 eV": -4.652, "Cr_sv_GW and Pt_sv_GW at 900 eV": -4.699}}, {"distance_Å": 2.2, "all_electrons_eV": -4.776, "VASP_eV": {"Cr and Pt at 400 eV": -4.788, "Cr_pv and Pt_pv at 400 eV": -4.72, "Cr_sv_GW and Pt_sv_GW at 900 eV": -4.733}}]}, "notes_on_the_results": {"doubts": ["At 1.8, 2 Å a coupled-cluster amplitude is over 0.25, so one determinant describes the pair poorly, and MP2 and CCSD(T) are less sure there.", "At 1.4, 1.5 Å MP2 is over 1.5 eV and over 10% from CCSD(T), so its second order isn't enough there."]}, "run_times": ["a free atom's levels in PySCF, in r²SCAN and then Hartree–Fock, to choose its frozen core, 2 runs (1 atoms): 7 to 10 s each on 16 vCPUs (AMD EPYC).", "all-electron runs of a free atom in PySCF: a search of its configurations in r²SCAN, and then LDA, PBE0, ωB97M-V, Hartree–Fock, MP2 and CCSD(T), 2 runs (1 atoms): 36 to 346 s each on 16 vCPUs (AMD EPYC).", "all-electron runs of the pair at each distance in PySCF: a search of its configurations in r²SCAN, and then LDA, PBE0, ωB97M-V, Hartree–Fock, MP2 and CCSD(T) (2 atoms): 14,479 s on 32 vCPUs (AMD EPYC).", "a search of the pair's configurations, in all-electron Hartree–Fock in PySCF (2 atoms): 2,904 s on 32 vCPUs (AMD EPYC).", "all-electron runs of a free atom in PySCF, from each high-spin filling of its s and d orbitals: r²SCAN, LDA, PBE0, ωB97M-V, Hartree–Fock, MP2 and CCSD(T), 2 runs (1 atoms): 90 to 615 s each on 16 vCPUs (AMD EPYC).", "all-electron r²SCAN single points without spin in PySCF, of the pair and its atoms (2 atoms): 515 s on 16 vCPUs (Intel Xeon)."]}